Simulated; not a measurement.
{"formula": "MnPt4", "space_group": "I4/m", "property": "phonon spectrum", "method": {"name": "harmonic phonons by finite displacements in r²SCAN", "program": "The DFT code for the forces and phonopy 4.13 for the interpolation, with our own scripts for the force constants and sums", "known_error": "In our tests on crystals that r²SCAN makes magnetic metals, the highest optical frequency at Γ, without any longitudinal shift, was typically 4% from the measured one and at worst 19% (12 crystals), but it gave a stable ferromagnet (hcp Co) a large imaginary mode in two programs."}, "notes": ["The force constants are from frozen waves at 14 distinct wavevectors, on a superlattice that is at least 12 Å across.", "Its magnetic state has less symmetry than its space group, as has any distortion that comes with it, which can split modes, and where it makes two kinds of one named point, the softer is listed.", "The electrons are smeared by 0.15 eV, which weakens any anomaly that comes from the Fermi surface.", "The sums over the modes are given whether or not the crystal survives to each temperature, and leave out anharmonicity, thermal expansion, the electrons' part and the spins' part.", "The k-points can move a metal's low modes far: in our tests a denser mesh raised one by half in one metal, and made a large imaginary one real in another.", "An instability that the Fermi surface causes between the calculated wavevectors could be missed, as could a weak one to a uniform strain.", "The Debye temperature is that of a Debye spectrum with the same mean frequency, and can lie far from the usual one, which rests on the sound waves.", "The dispersion's lines are in the reciprocal axes of the conventional cell, and run from Γ up to the wave that doubles the primitive cell. A point with * is interpolated, which is least sure for the lowest branches, and can make a real mode imaginary. The moments make some equivalent directions unlike. Each line is only one of those, and its indices don't say which.", "Wavevectors q are in the reciprocal axes of the conventional cell. After ≡ comes the shortest equivalent one.", "The values leave out spin–orbit coupling.", "The remaining notes are on the crystal's structure and ground state.", "r²SCAN can give a metal moments that are too large, or that the real one lacks, and can choose the wrong order."], "values": {"has_imaginary_modes": false, "highest_frequency_cm-1": 204, "optical_frequencies_at_gamma_cm-1": [91, 97, 114, 115, 120, 137, 138, 162, 166, 181, 195, 198], "frequencies_at_zone_boundary_cm-1": {"q = (1/2, 1/2, 0)": [58, 74, 74, 87, 100, 105, 118, 119, 130, 144, 150, 160, 181, 192, 201], "q = (1/2, 0, 1/2)": [70, 70, 83, 84, 96, 96, 107, 118, 119, 153, 159, 163, 191, 199, 203], "q = (0, 0, 1) ≡ (1, 0, 0)": [78, 81, 90, 92, 93, 94, 104, 127, 131, 143, 143, 154, 193, 201, 204]}, "dispersion_cm-1": {"(ζ, 0, 0)": {"ζ = 0": [0, 0, 0, 91, 97, 114, 115, 120, 137, 138, 162, 166, 181, 195, 198], "ζ = 1/4*": [26, 31, 53, 86, 96, 113, 114, 120, 135, 141, 159, 163, 182, 196, 200], "ζ = 1/2": [49, 58, 77, 90, 101, 103, 110, 127, 127, 146, 147, 163, 185, 197, 203], "ζ = 3/4*": [69, 76, 79, 93, 95, 100, 115, 123, 132, 138, 145, 157, 190, 200, 204], "ζ = 1": [78, 81, 90, 92, 93, 94, 104, 127, 131, 143, 143, 154, 193, 201, 204]}, "(ζ, ζ, 0)": {"ζ = 0": [0, 0, 0, 91, 97, 114, 115, 120, 137, 138, 162, 166, 181, 195, 198], "ζ = 1/8*": [16, 22, 37, 89, 97, 115, 116, 117, 137, 140, 162, 163, 181, 196, 199], "ζ = 1/4*": [33, 43, 71, 83, 97, 107, 113, 122, 135, 144, 155, 162, 182, 195, 201], "ζ = 3/8*": [49, 62, 75, 95, 97, 101, 110, 124, 133, 147, 148, 162, 183, 195, 201], "ζ = 1/2": [60, 69, 74, 85, 100, 107, 118, 119, 132, 144, 150, 161, 183, 194, 202]}, "(0, 0, ζ)": {"ζ = 0": [0, 0, 0, 91, 97, 114, 115, 120, 137, 138, 162, 166, 181, 195, 198], "ζ = 1/4*": [44, 46, 76, 92, 97, 103, 104, 111, 142, 144, 147, 172, 186, 196, 197], "ζ = 1/2": [75, 78, 86, 89, 90, 97, 98, 115, 139, 141, 145, 176, 191, 199, 200], "ζ = 3/4*": [80, 81, 83, 92, 92, 98, 100, 118, 130, 132, 160, 166, 193, 201, 203], "ζ = 1": [78, 81, 90, 92, 93, 94, 104, 127, 131, 143, 143, 154, 193, 201, 204]}}, "density_of_states": {"bin_width_cm-1": 20, "percent_of_modes": [0, 1, 4, 12, 19, 15, 12, 11, 7, 14, 6]}, "mean_frequency_cm-1": 126, "mean_frequency_by_element_cm-1": {"Mn": 182, "Pt": 113}, "debye_temperature_of_the_mean_frequency_K": 242, "widest_gap_cm-1": 0, "zero_point_energy_meV_per_atom": 23.5, "vibrational_free_energy_meV_per_atom": {"50 K": 23, "100 K": 17, "200 K": -7, "298 K": -42, "600 K": -196, "1000 K": -459}, "vibrational_entropy_J_per_K_mol_atoms": {"50 K": 5.1, "100 K": 15.3, "200 K": 30.1, "298 K": 39.6, "600 K": 56.7, "1000 K": 69.4}, "isochoric_heat_capacity_J_per_K_mol_atoms": {"50 K": 10.2, "100 K": 18.8, "200 K": 23.1, "298 K": 24.1, "600 K": 24.7, "1000 K": 24.9}, "isochoric_specific_heat_at_298_K_J_per_g_K": 0.144, "mean_on_site_force_constant_N_per_m": {"Mn": 110, "Pt": 162}, "rms_displacement_along_one_axis_at_298_K_Å": {"Mn": 0.075, "Pt": 0.069}, "rms_displacement_along_one_axis_at_0_K_Å": {"Mn": 0.043, "Pt": 0.03}, "rms_displacement_by_axis_at_298_K_Å": {"Mn": {"c": 0.077, "perpendicular to c": 0.075}, "Pt": {"c": 0.067, "perpendicular to c": 0.069}}}, "structure": {"cell": {"a": 6.203, "c": 3.928}, "sites": [["Mn", "2a", 0, 0, 0], ["Pt", "8h", 0.1995, 0.3953, 0]], "relaxed_in": "r²SCAN", "starting_structure": "a calculated one from the Alexandria database"}, "ground_state": {"method": "r²SCAN", "program": "dft", "energy_above_hull_meV_per_atom": 68, "magnetic_order": "antiferromagnetic"}, "notes_on_the_results": {"notes": ["The zone's boundary is listed only where a wave doubles the cell. The softest mode there has 100% of its kinetic energy on Pt, and moves the atoms mostly perpendicular to c. Pt moves furthest.", "The spectrum has no gap wider than 6 cm⁻¹.", "The forces are those of its calculated antiferromagnetic order at 0 K."]}, "run_times": {"this_property": ["r²SCAN single point, 100 runs (spin-polarised): from 31 s (10 atoms, 768 k-points) to 16 min (40 atoms, 192 k-points) on 16 vCPUs, summing to 7.2 h.", "phonopy, phonon spectrum and thermal properties from given force constants (5 atoms): 2 s on 4 vCPUs (AMD EPYC).", "phonopy, phonon density of states from given force constants (5 atoms): 2 s on 4 vCPUs (AMD EPYC).", "phonopy, phonon dispersion from given force constants (5 atoms): 1 s on 4 vCPUs (AMD EPYC).", "Together these used 115 vCPU-hours."]}}